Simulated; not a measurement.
{"formula": "NbO2", "space_group": "P2_1/c", "property": "vacancy", "of": {"defect": "O vacancy", "site": ["O", "4e", 0.1242, 0.7281, 0.404], "charge": 0}, "method": {"name": "r²SCAN supercell, relaxed in a fixed cell", "program": "dft", "known_error": "In 25 pure metals the vacancy's energy was 0.3 eV from the measured one on average and up to 1.1 eV off, and O's in twelve oxides 0.8 eV and up to 1.9; no alloy or metallic compound was checked, and of magnetic compounds only two oxides, whose O vacancies were 0.3 and 0.9 eV too high."}, "notes": ["It is in a supercell of 96 atoms that repeats every 11.4 Å.", "In the compound the chemical potential of O is at most its element's, and wherever it is lower, the vacancy costs less by as much.", "Only the neutral defect was calculated, though in a crystal with a gap a charged one may cost less.", "An element's sites are numbered in the order in which the structure lists them."], "caution": "The crystal's structure or ground state is in some doubt; see the notes after the results.", "structure": {"cell": {"a": 5.692, "b": 4.845, "c": 5.7, "beta": 116.53}, "sites": [["Nb", "4e", 0.2309, 0.0227, 0.2156], ["O", "4e", 0.1242, 0.7281, 0.404], ["O", "4e", 0.4045, 0.1997, 0.6083]], "relaxed_in": "r²SCAN", "starting_structure": "a calculated one from the Open Quantum Materials Database"}, "values": {"formation_energy_with_its_atom_put_in_its_element_eV": 6.2, "element_as": "O₂ molecules", "change_of_net_moment_muB": 0.0}, "ground_state": {"method": "r²SCAN", "program": "dft", "energy_above_hull_meV_per_atom": 0, "magnetic_order": "none"}, "notes_on_the_results": {"notes": ["Of the sites that DFT relaxed, the cheapest is O1. With no atom moved, it would take 6.48 eV in a run without spin, and perhaps far less with spin.", "Relaxing moves the nearest atoms: 3 Nb by between 0.09 Å inwards and 0.01 Å outwards.", "The crystal's gap in r²SCAN is 0.41 eV, and the vacancy leaves 2.0 electrons in it, about 0.1 eV above the valence band.", "A learned potential (PET-OMat) gave DFT its first guesses, and found no other low minimum by pushing the atoms around this vacancy. Also relaxed: O2, 0.07 eV higher (its largest move is Nb's 0.43 Å and its shortest new contact is Nb–Nb at 3.15 Å).", "The remaining notes are on the crystal's structure and ground state.", "In r²SCAN, a gap as narrow as this crystal's is often half the real one, or less."]}, "run_times": {"this_property": ["The learned potential PET-OMat, relaxations of a supercell with a vacancy (95 atoms, 2 defect positions): 55 s on 16 vCPUs (Intel Xeon).", "r²SCAN relaxation in a fixed cell, 4 runs (8 k-points): from 54 s (96 atoms, 6 steps) to 2.5 min (95 atoms, 16 steps) on 16 vCPUs (AMD EPYC), summing to 6.6 min.", "r²SCAN single point, 10 runs (95 atoms): from 36 s (8 k-points) to 3.1 min (8 k-points, spin-polarised) on 16 vCPUs (AMD EPYC), summing to 15 min.", "r²SCAN single point (12 atoms, 64 k-points): 9 s on 4 vCPUs (AMD EPYC).", "Together these used 6.1 vCPU-hours.", "Its runs, timed or not, include those on the perfect crystal, but not any shared ones behind its element's energy."]}}